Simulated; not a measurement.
{"formula": "Ba2AgInO4", "space_group": "P4/mmm", "property": "relaxed structure and formation energy", "method": {"name": "r²SCAN", "program": "dft", "known_error": "On oxides and halides in our tests, it missed measured formation enthalpies by 0.07 eV per atom and volumes by 1% on average. Its competing phases and elements may have used one too. Put on one zero, their energies agreed within 0.13 meV per atom in nine of ten, but about one magnetic run in fifty ended in another state."}, "notes": ["A learned potential took the relaxation's first steps, and DFT finished it. No distortion of lower symmetry was looked for, except any that an order of spins or orbitals brings, so the crystal may be unstable against one.", "The hull is built from a list of measured and predicted phases of these elements, in the same method. Most of those were relaxed by a learned potential and then loosely by DFT, which in a few left the potential's cell as it was.", "In our tests the cohesive energies of 22 transition metals missed by 0.4 eV per atom on average, and a compound carries its elements' errors in proportion.", "A label such as O1 counts that element's sites, in the structure's order.", "Our list of phases has no other structure of this formula, so none was compared.", "r²SCAN puts Cu's and Ag's filled d levels too high, so such a compound's gap is typically 0.8 to 1.5 eV too narrow, and can close."], "values": {"formation_energy_eV_per_atom": -2.057, "energy_above_hull_meV_per_atom": 14, "cohesive_energy_eV_per_atom": 4.64, "band_gap_eV": 1.69, "gap_is_direct": false, "least_direct_gap_eV": 2.18, "density_g_per_cm3": 6.27, "volume_Å3_per_atom": 18.59, "magnetic_order": "none", "dimensions_of_bonding": 3, "is_polar": false, "nearest_neighbours_Å": {"Ag–O": 2.02, "In–O": 2.08, "Ba–O": 2.81}, "neighbours": {"Ag": "2 O at 2.02 Å (180° apart)", "Ba": "8 O (4 at 2.81 and 4 at 2.97 Å)", "In": "6 O (4 at 2.08 and 2 at 2.28 Å) [InO₆ octahedron]", "O1": "2 In at 2.08 Å (180° apart) and 4 Ba at 2.81 Å", "O2": "1 Ag at 2.02 Å, 1 In at 2.28 Å (Ag–O–In 180°) and 4 Ba at 2.97 Å"}, "shortest_distances_of_other_pairs_Å": {"Ba–In": 3.5, "Ba–Ba": 3.79, "Ag–Ba": 3.8}, "lowest_mixture_of_other_formulas": [{"formula": "Ba2AgO3", "space_group": "Immm", "share_of_atoms": 0.375, "formation_energy_eV_per_atom": -2.044, "structure_is_by_analogy": true}, {"formula": "Ba3In2O6", "space_group": "I4/mmm", "share_of_atoms": 0.344, "formation_energy_eV_per_atom": -2.413, "structure_is_from": "the Materials Project"}, {"formula": "BaIn2O4", "space_group": "P2_1/m", "share_of_atoms": 0.219, "formation_energy_eV_per_atom": -2.17, "structure_is_from": "OQMD"}, {"formula": "Ag", "share_of_atoms": 0.062}], "energy_above_that_mixture_meV_per_atom": 14}, "structure": {"cell": {"a": 4.161, "c": 8.592}, "sites": [["Ag", "1a", 0, 0, 0], ["Ba", "2h", 0.5, 0.5, 0.2795], ["In", "1b", 0, 0, 0.5], ["O", "2e", 0, 0.5, 0.5], ["O", "2g", 0, 0, 0.2347]], "relaxed_in": "r²SCAN", "before_relaxation": {"source": "a calculated one, made by putting other elements into a structure from the Materials Project or the Crystallography Open Database and relaxing it with the learned potential PET-OMat", "space_group": "P4/mmm", "cell": {"a": 4.217, "c": 8.71}, "sites": [["Ag", "1a", 0, 0, 0], ["Ba", "2h", 0.5, 0.5, 0.2796], ["In", "1b", 0, 0, 0.5], ["O", "2e", 0, 0.5, 0.5], ["O", "2g", 0, 0, 0.2333]]}}, "notes_on_the_results": {"notes": ["Through its 8 O, Ba shares faces with 5 Ba and 4 In, and corners with 8 Ba. Through its 6 O, In shares faces with 8 Ba, and corners with 4 In (In–O–In 180°). That count leaves out Ag.", "The formation energy is relative to fcc Ag, bcc Ba, tetragonal In and O₂ molecules.", "No moments survive from a start with parallel spins.", "The band gap is indirect, from A to Γ. The least direct gap lies at Γ."]}, "run_times": {"relaxation_and_ground_state": ["r²SCAN single point, 2 runs (8 atoms): 11 s (64 k-points, spin-polarised) and 18 s (294 k-points) on 4 vCPUs (Intel Xeon).", "r²SCAN relaxation (8 atoms, 64 k-points, 5 steps): 8 s on 4 vCPUs (AMD EPYC 9R45).", "r²SCAN single point with band energies, 2 runs (8 atoms, 64 k-points): 6 s (bands at 9 k-points) and 7 s (bands at 64 k-points) on 4 vCPUs.", "Together these used 3.3 vCPU-minutes."]}}